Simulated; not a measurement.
{"formula": "SrLu2O4", "space_group": "Pnma", "property": "point defect", "of": {"defect": "Lu on Sr's site"}, "method": {"name": "r²SCAN supercell at one k-point, searched from several starting structures in PBEsol, corrected for its size, and set against HSE06's band edges", "program": "VASP 6.6.1, with our DFT code for the band edges and the permittivity, and pydefect 0.10.1 for the correction"}, "notes": ["Charges from +1 to −1 were calculated, in a supercell of 84 atoms whose images lie 10.0 Å apart. There, at one mean-value k-point, away from Γ, VASP relaxed eleven defect structures with PBEsol, and then, with r²SCAN, the best at each charge that the defect held. A relaxation stops, often at its first step in the second functional, once it is predicted to gain under 4 meV more in the first or 8 meV in the second, and that gain is counted. One that runs out of steps may have up to 50 meV left. The size correction (after Kumagai and Oba) uses a static permittivity of 15.9 to 17.7 by axis.", "The remaining notes are on the crystal's structure and ground state.", "The gap in r²SCAN is typically 20 to 30% too narrow, by our tests."], "caution": "Some of these results are doubtful; see the notes after them.", "values": {"host_band_gap_eV": 5.3, "stable_charges": [1, 0], "further_charges_may_be_stable": true, "transition_levels": [{"charges": "+1/0", "above_valence_band_eV": null, "below_conduction_band_eV": null}], "formation_energy_with_fermi_level_at_valence_band_top_eV": {"+1": -3.06, "0": null, "-1": 7.25}, "formation_energy_with_fermi_level_in_mid_gap_eV": -0.41, "growth_for_these_energies": {"favours_the_defect": "most", "chemical_potentials_from_elements_at_0_K_eV": {"Lu": -0.45, "Sr": 0.0}, "in_equilibrium_with": ["elemental Sr", "solid Lu₂O₃ from the Materials Project"]}, "opposite_growth": {"chemical_potentials_from_elements_at_0_K_eV": {"Lu": -8.09, "Sr": -4.85}, "in_equilibrium_with": ["O₂ gas at 1000 K and 1 bar", "solid SrO from the Materials Project"], "adds_to_formation_energy_eV": 2.79}, "unpaired_electrons": {"+1": 0, "0": 1}}, "structure": {"cell": {"a": 9.965, "b": 3.331, "c": 11.73}, "sites": [["Sr", "4c", 0.2462, 0.25, 0.1508], ["Lu", "4c", 0.0739, 0.25, 0.3883], ["Lu", "4c", 0.0786, 0.25, 0.8912], ["O", "4c", 0.0757, 0.25, 0.5762], ["O", "4c", 0.2902, 0.25, 0.8306], ["O", "4c", 0.3776, 0.25, 0.521], ["O", "4c", 0.4816, 0.25, 0.2832]], "relaxed_in": "r²SCAN", "starting_structure": "a calculated one from the Open Quantum Materials Database"}, "ground_state": {"method": "r²SCAN", "program": "our DFT code", "energy_above_hull_meV_per_atom": 0, "magnetic_order": "none"}, "notes_on_the_results": {"notes": ["Aligned by the mean electrostatic potential, HSE06's valence-band top lies 0.94 eV below r²SCAN's, and its conduction-band bottom 0.30 eV above r²SCAN's, whose gap is 4.06 eV with the supercell's settings. Unless it is said below, a deep level stays put while those edges move, so its depth changes by that edge's shift.", "It isn't known whether the defect can turn negative.", "At a charge of +1, it has 8 O at 2.34 to 2.78 Å, where Sr had 8 O at 2.57 to 2.81 Å. At a charge of 0 the defect has the localised electron. 45% of its orbital is on one Lu, with 23% in all on three more Lu and 7% on one O nearby. The first Lu's 8 bonds to O, of 2.34 to 2.78 Å, change by between −0.08 and +0.46 Å. The Lu moves 0.36 Å relative to those neighbours.", "At a charge of −1 it or the atoms near it can rearrange, but the best such structure that was found misses being stable by 0.03 eV where it comes nearest: it has 4 O at 2.27 Å, where Sr had 8 O at 2.57 to 2.81 Å (of which 4 O are now 3.26 to 3.42 Å away), and lies 0.6 Å off the site.", "The following capture's numbers are only for information, and aren't settled, since the energy of one of its two charges isn't. At a charge of 0 the defect can capture a hole from the valence-band top, which frees 4.97 eV. The atoms then move, by 5.4 amu^½ Å in mass-weighted distance, and give 1.41 eV to phonons, so the emission peaks at 3.57 eV. Of that relaxation, 0.36 eV is the correction for the cell's size, mostly for the ions' polarisation beyond it. The motion and its forces are only those within the cell. By the forces that set off that motion, the phonons' mean energy is 45 meV, and so the Huang–Rhys factor is 31. That makes the band 0.59 eV wide at half its height in the cold, and 0.71 eV at 300 K. The two states' parabolas cross 2.3 eV up, which is the classical barrier to capture without light. Any error in HSE06's gap passes into these energies.", "At a charge of −1 the extra electrons spread widely from each of the search's usual starting structures that settled in PBEsol, whose conduction band lies too low. So four distorted starting structures were relaxed again at a k-point where that band lies 0.85 eV higher. The lowest structure that kept those electrons localised was relaxed in r²SCAN at the usual k-point, and kept them there too.", "At a charge of 0 the electron is loosely trapped. In our tests such ones came out up to 1.1 eV deeper than in HSE06, so that charge's energy and levels aren't settled.", "These numbers aren't settled, and are only for information. With the Fermi level at the valence-band top, the formation energy came out at 1.92 eV at a charge of 0. A localised carrier's energy is from an orbital of the distorted cell without it, and moves with its band edge from r²SCAN to HSE06. Counted from the valence-band top, the runs put the level (+1/0) at 4.97 eV.", "O₂ is taken as no richer than at 1000 K and 1 bar, and all else is at 0 K. With the Fermi level less than 3.06 eV above the valence-band top its energy is below zero, so it would form until it had pushed the Fermi level back.", "Only the nearest neighbours are listed, so longer bonds may be left out. HSE06 often makes so wide a gap too narrow, by a few tenths of an eV or, in the widest, by over 2 eV, so levels may lie further from one edge or both than is given, and one just inside the true gap may be missed. The edges' error also passes into the formation energies of charged states, and of those with a shallow or localised carrier.", "The remaining notes are on the crystal's structure and ground state.", "Learned potentials relaxed some other structures of this formula and put them higher, and DFT didn't calculate them, so one may still be lower."], "on_the_method": {"known_error": "This sort of defect wasn't checked systematically, but donors' levels deeper than 0.1 eV were 0.4 eV from measured ones on average, and anion vacancies' 0.6 eV; formation energies were 0.5 eV off for Schottky and Frenkel pairs, nearly all in halides, and a like calculation of neutral oxygen vacancies was 0.8 eV off."}}, "run_times": {"this_property": ["Our DFT code, r²SCAN single point (28 atoms, 24 k-points): 17 s on 4 vCPUs (AMD EPYC).", "Our DFT code, HSE06 single point (28 atoms, 12 k-points): 86 s on 16 vCPUs (AMD EPYC).", "Our DFT code, r²SCAN single point with band energies (28 atoms, 48 k-points, bands at 4 k-points): 30 s on 4 vCPUs (AMD EPYC).", "Our DFT code, r²SCAN DFPT Γ-point phonons, permittivity and Born charges with their ground state (28 atoms, 24 k-points, further k-points of its own for the field's response): 2.2 min on 16 vCPUs (AMD EPYC).", "pydefect, finite-size charge corrections, 19 runs: 2 to 6 s each on 4 vCPUs, summing to 51 s.", "Its runs, timed or not, include those on the perfect crystal, and any on an element, but not those behind its hull of competing phases."]}}